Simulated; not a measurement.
{"formula": "Cr4Al3", "space_group": "I4/mmm", "property": "orbital make-up of the electronic states", "method": {"name": "r²SCAN, with Löwdin's projections of the states", "program": "our DFT code", "known_error": "In our tests on 61 crystals, our DFT code and VASP agreed within 0.05 eV on a centre and 1 point on a share nine times in ten, but another choice of orbitals often changes a share by 10 to 60% of itself, and typically moves a centre by 0.1 eV, or by 0.3 for an early metal's d and 0.7 for a metal's p."}, "notes": ["Our DFT code projects the states on free atoms' orbitals, made orthogonal by Löwdin's method, and our own script averages over energy, so counts and shares are approximate.", "A shell's centre is the mean energy of the middle 80% of its filled states, over all its element's atoms, and its marks are the means around their 10% and 90% points. Its count includes its share of the bonds, so a formally empty shell has one too.", "Energies are from the Fermi level, and states are counted down to −17 eV. A shell may have gaps between its marks, so its centre is a mean and needn't be a level. Weight in a distant band can pull a mark far out, and the centre too.", "Densities of states are of both spins, and are converged to about 5%, except beside narrow peaks and in dips. Those at the Fermi level are averaged over about 0.1 eV, so beside a steep edge they take in its tail.", "The rest of the states lies in shells that aren't named, such as most elements' outer s, or in no orbital, as between the atoms. Most metals' empty p shells aren't projected on, so their neighbours' counts and shares take in part of that weight.", "The remaining notes are on the crystal's structure and ground state.", "r²SCAN puts the magnetic metals Cr, Fe and Co too low in energy beside many of their compounds, so one that has been made can seem unstable, most of all where that element is among its competing phases.", "r²SCAN can give a metal moments that are too large, or that the real one lacks, and can choose the wrong order."], "structure": {"cell": {"a": 3.016, "c": 20.786}, "sites": [["Cr", "4e", 0, 0, 0.1386], ["Cr", "4e", 0, 0, 0.4257], ["Al", "2a", 0, 0, 0], ["Al", "4e", 0, 0, 0.2902]], "relaxed_in": "r²SCAN", "starting_structure": "a calculated one from the Alexandria database"}, "values": {"filled_shells": {"Cr 3d": {"electrons_per_atom": 5.2, "centre_eV": -2.37, "lower_mark_eV": -4.2, "upper_mark_eV": -1.0}, "Al 3p": {"electrons_per_atom": 2.3, "centre_eV": -3.91, "lower_mark_eV": -7.8, "upper_mark_eV": -1.2}}, "states_at_the_fermi_level_per_eV_per_atom": 0.28, "mean_states_per_eV_per_atom_in_ranges_from_the_fermi_level": {"−1.5 to 0 eV": 0.49, "−0.3 to 0 eV": 0.28, "0 to 0.3 eV": 0.27, "0 to 1.5 eV": 0.82}, "shares_at_the_fermi_level_percent": {"Cr 3d": 75, "Al 3p": 12, "the rest": 13}, "states_at_the_fermi_level_per_eV_per_atom_of_its_element": {"Cr 3d": 0.36, "Al 3p": 0.076}}, "ground_state": {"method": "r²SCAN", "program": "our DFT code", "energy_above_hull_meV_per_atom": 84, "magnetic_order": "antiferromagnetic"}, "notes_on_the_results": {"notes": ["Within 1.5 eV of the Fermi level the density of states, per eV and atom and averaged over about 0.1 eV, is highest (1.35) at +0.80 eV. Within 1.5 eV of the Fermi level it is lowest (0.26) at +0.15 eV."]}, "run_times": {"this_property": ["Our DFT code, r²SCAN single point with density of states (14 atoms, 432 k-points, 1,936-point k-mesh for the density of states, spin-polarised): 29 s on 16 vCPUs (AMD EPYC)."]}}